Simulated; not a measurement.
{"formula": "Ca2Ni3O8", "space_group": "C2/m", "property": "electric field gradients and quadrupole couplings", "method": {"name": "r²SCAN+U (U = 2.4 eV on Ni)", "program": "our DFT code", "known_error": "In our tests on 74 crystals, none a known magnet or with a U, 83 quadrupole couplings lay typically 10% from the measured ones, but small ones can be far off, and in four salts with nearly degenerate d orbitals Fe's Mössbauer splittings were mostly 1.6 to 3 times too large."}, "notes": ["The gradients are for atoms at rest. Vzz is the tensor's principal value of largest size. A coupling is the size of eQVzz/h, for the isotope's tabulated quadrupole moment Q (Stone, IAEA, INDC(NDS)-0833, 2021). A site's number counts its element's sites in the structure's order.", "The remaining notes are on the crystal's structure and ground state.", "In a compound of low-spin Fe, Co or Ni without moments, the gap in r²SCAN+U can be too wide as well as too narrow."], "caution": "Some of these results are doubtful; see the notes after them.", "values": {"sites": {"Ca": {"Vzz_1e21_V_per_m2": -4.71, "asymmetry": 0.07, "isotope": "43Ca", "quadrupole_coupling_size_MHz": 4.65, "highest_NQR_line_MHz": 0.995}, "Ni1": {"Vzz_1e21_V_per_m2": 6.27, "asymmetry": 0.1, "isotope": "61Ni", "quadrupole_coupling_size_MHz": 24.6, "highest_NQR_line_MHz": 12.3}, "Ni2": {"Vzz_1e21_V_per_m2": -4.37, "asymmetry": 0.22, "isotope": "61Ni", "quadrupole_coupling_size_MHz": 17.1, "highest_NQR_line_MHz": 8.63}, "O1": {"Vzz_1e21_V_per_m2": -4.59, "asymmetry": 0.2, "Vzz_axis": "at 67° to its shortest bond (to Ni)", "isotope": "17O", "quadrupole_coupling_size_MHz": 2.84, "highest_NQR_line_MHz": 0.846}, "O2": {"Vzz_1e21_V_per_m2": -16.4, "asymmetry": 0.29, "Vzz_axis": "at 86° to its shortest bond (to Ni)", "isotope": "17O", "quadrupole_coupling_size_MHz": 10.2, "highest_NQR_line_MHz": 3.01}, "O3": {"Vzz_1e21_V_per_m2": -13.8, "asymmetry": 0.39, "Vzz_axis": "at 85° to its shortest bond (to Ni)", "isotope": "17O", "quadrupole_coupling_size_MHz": 8.54, "highest_NQR_line_MHz": 2.49}}}, "structure": {"cell": {"a": 10.896, "b": 5.728, "c": 4.876, "beta": 109.31}, "sites": [["Ca", "4i", 0.2768, 0, 0.8335], ["Ni", "2a", 0, 0, 0], ["Ni", "4h", 0, 0.2528, 0.5], ["O", "4i", 0.0944, 0, 0.3995], ["O", "4i", 0.3989, 0, 0.5385], ["O", "8j", 0.0987, 0.2231, 0.8891]], "relaxed_in": "r²SCAN+U (U = 2.4 eV on Ni)", "starting_structure": "a calculated one from the Materials Project"}, "ground_state": {"method": "r²SCAN+U", "program": "our DFT code", "energy_above_hull_meV_per_atom": 29, "magnetic_order": "none"}, "notes_on_the_results": {"notes": ["By Löwdin's projections, O1's p orbital along the axis of Vzz holds 1.70 electrons, and the two across it 1.60 each on average; O2's p orbital along the axis of Vzz holds 1.89 electrons, and the two across it 1.50 each on average; O3's p orbital along the axis of Vzz holds 1.86 electrons, and the two across it 1.54 each on average. These counts move charge from anions to cations, so they compare only between sites with like neighbours, and to about 0.03 electron. They can explain a change of tens of percent in a gradient, but no smaller one.", "The gradient at Ni1 and Ni2 is less sure than the known error says. In our repeats of gradients over 0.3 × 10²¹ V/m² that passed our other checks, our DFT code's and VASP's sizes differed by over a quarter at 17 of 48 sites of Ni and 12 of 44 of Ir, against 4% of all others.", "The remaining notes are on the crystal's structure and ground state.", "Learned potentials relaxed some other structures of this formula and put them higher, and DFT didn't calculate them, so one may still be lower."]}, "run_times": {"this_property": ["Our DFT code, r²SCAN+U single point with electric field gradients (13 atoms, 300 k-points): 18 s on 4 vCPUs (AMD EPYC).", "Our DFT code, r²SCAN+U single point (13 atoms, 300 k-points): 25 s on 4 vCPUs (AMD EPYC).", "Together these used 2.9 vCPU-minutes."]}}